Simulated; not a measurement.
{"formula": "Ti2RuIn", "space_group": "P4/mmm", "property": "plasma frequency and Fermi velocity", "method": {"name": "r²SCAN", "program": "The DFT code and BoltzTraP2 26.3.1", "known_error": "In our tests on 28 metals, its plasma frequencies missed the measured ones by 13% in the median and were mostly too high, most of all in the magnets Fe and FeSn, at 1.7 and 2.6 times the measured."}, "notes": ["BoltzTraP2 interpolated the bands from 680 irreducible k-points. The sums over the Fermi surface are at 300 K, without spin–orbit coupling. The plasma frequency is Drude's, unscreened. All electrons are taken to have one mean free path λ, which isn't calculated. Correlations that make electrons heavier are left out."], "structure": {"cell": {"a": 3.029, "c": 7.368}, "sites": [["Ti", "2g", 0, 0, 0.208], ["Ru", "1c", 0.5, 0.5, 0], ["In", "1d", 0.5, 0.5, 0.5]], "relaxed_in": "r²SCAN", "starting_structure": "a calculated one from the Alexandria database"}, "values": {"plasma_frequency_eV": 3.3, "rms_fermi_velocity_1e5_m_per_s": 2.87, "resistivity_times_mean_free_path_1e-16_ohm_m2": 13.8, "lowest_plasma_frequency_eV": 3.15, "highest_plasma_frequency_eV": 3.38, "resistivity_times_mean_free_path_along_best_axis_1e-16_ohm_m2": 13.2, "resistivity_times_mean_free_path_along_worst_axis_1e-16_ohm_m2": 15.0}, "ground_state": {"method": "r²SCAN", "program": "dft", "energy_above_hull_meV_per_atom": 109, "magnetic_order": "none"}, "notes_on_the_results": {"notes": ["The plasma frequency is 3.38 eV in the ab plane and 3.15 along c, with a root mean square of 3.30. On their own k-mesh, these sums have 0.85 states per eV and atom at the Fermi level.", "The resistivity times λ is 13.2 × 10⁻¹⁶ Ω m² in the ab plane and 15.0 along c, with a harmonic mean of 13.8."]}, "run_times": {"this_property": ["r²SCAN single point with band energies, 5 runs (4 atoms, 648 k-points): from 8 s (bands at 115 k-points) to 14 s (bands at 680 k-points) on 4 vCPUs (Intel Xeon), summing to 55 s.", "BoltzTraP2, band interpolation and Boltzmann transport, 3 runs (4 atoms, 4 bands): from 4 s (115 irreducible k-points) to 7 s (680 irreducible k-points) on 4 vCPUs (AMD EPYC), summing to 15 s.", "Together these used 4.7 vCPU-minutes."]}}